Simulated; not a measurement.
{"formula": "La2NiPdSb2", "space_group": "P-6m2", "property": "band gap", "method": {"name": "HSE06, without phonons or spin–orbit coupling, but for the values that name the coupling", "program": "dft", "known_error": "In our tests HSE06 closed several narrow gaps, of up to 0.3 eV, and an optical one of 0.75 eV. A zero can also be false where the real crystal has a lower symmetry."}, "values": {"band_gap_eV": 0.0, "band_gap_with_spin_orbit_eV": 0.0}, "structure": {"cell": {"a": 4.53, "c": 8.361}, "sites": [["La", "2g", 0, 0, 0.2476], ["Ni", "1c", "1/3", "2/3", 0], ["Pd", "1f", "2/3", "1/3", 0.5], ["Sb", "1d", "1/3", "2/3", 0.5], ["Sb", "1e", "2/3", "1/3", 0]], "relaxed_in": "r²SCAN", "starting_structure": "a calculated one from the Open Quantum Materials Database"}, "ground_state": {"method": "r²SCAN", "program": "dft", "energy_above_hull_meV_per_atom": 46, "band_gap_eV": 0.0, "band_gap_with_spin_orbit_eV": 0.0, "magnetic_order": "none"}, "notes_on_the_results": {"notes": ["The valence and conduction bands overlap, by at least 0.67 eV.", "When HSE06 is made self-consistent with spin–orbit coupling, any gap is still under 0.05 eV."]}, "run_times": {"this_property": ["HSE06 single point with band energies (6 atoms, 144 k-points, bands at 2 k-points): 30 s on 16 vCPUs (AMD EPYC).", "HSE06+SOC single point (6 atoms, 144 k-points): 2.6 min on 16 vCPUs (AMD EPYC).", "Together these used 50 vCPU-minutes."]}}